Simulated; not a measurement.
{"material": "amorphous Hf₅₆Al₂₄Y₂₀ oxynitride with 17% N", "family": "amorphous high-κ oxides", "design": {"base": "Hf", "second": "Al", "second_percent": 24, "third": "Y", "third_percent": 20, "fourth": null, "fourth_percent": 0, "nitrogen": 17}, "nominal_atomic_percent": {"Al": 9.09, "Hf": 21.21, "N": 10.56, "O": 51.57, "Y": 7.57}, "method": "One cell of this glass, which learned potentials quenched from the melt and DFT then relaxed. One cell's values scatter about the glass's. Springs kept the hot anions from pairing. So fast a quench leaves more disorder than a real glass has, and the composition may really crystallise or unmix. VASP then calculated the cells in r²SCAN+rVV10 at one k-point, without spin. A learned potential proposes how the ions follow a strain or a field, and directions in which it slides are pinned. That can leave one cell's modulus a fifth too high. The moduli are Voigt's averages, an upper bound. Neighbours are counted within 1.32 times the cation's usual distance to its three nearest anions, and their means are over the cations. The mean bond length averages each kind of bond's median. The formation energy is from the elements' crystals and molecules, with no correction. The electrons' responses are plain r²SCAN's. The spectrum is of independent electrons on a finer mesh, with the empty bands raised by HSE06's shift. Tauc's line is fitted where α is 30,000 to 200,000 per cm, and no gap is given where it ends well below the cells' lowest transitions. The index is at 633 nm, from ε∞ in a finite field, with that spectrum's dispersion.", "check_against_measurements": {"summary": "Against measurements on dense films and bulk glasses of oxides and oxynitrides, this method's mean error, and its root-mean-square error in a change, were: density 1% low and 5% (45 cases); Young's modulus 18% low and 21% (29 cases); index 1% high and 3% (34 cases); dielectric constant κ 3% low and 37% (76 cases); Tauc gap 13% low and 23% (31 cases, and 1 with no value). Over amorphous materials of all sorts, they were 1% high and 2% for 50 bond lengths, and 1% high and 13% for 53 coordination numbers. No formation energy or thermal conductivity was compared.", "properties": {"density": {"bar": "met", "least_change_taken_as_resolved": "12%"}, "Young's modulus": {"bar": "missed, with an error in a change of 21% (23% among films), against a bar of 11% and 64% for predicting no change", "least_change_taken_as_resolved": "26%"}, "refractive index": {"bar": "missed, with an error in a change of 4.1% among films, against a bar of 3.5% and 19% for predicting no change", "least_change_taken_as_resolved": "7%"}, "dielectric constant κ": {"bar": "missed, with an error in a change of 37% (45% among films), against a bar of 15% and 90% for predicting no change", "least_change_taken_as_resolved": "57%"}, "Tauc gap": {"bar": "missed, with an error in a change of 23%, against a bar of 9% and 39% for predicting no change", "least_change_taken_as_resolved": "26%"}, "mean bond length": {"bar": "missed, with an error in a change of 2.7% among films, against a bar of 2% and 22% for predicting no change", "least_change_taken_as_resolved": "4%"}, "mean coordination number": {"bar": "missed, with an error in a change of 13% (15% among films), against a bar of 10% and 69% for predicting no change", "least_change_taken_as_resolved": "17%"}}}, "atoms_in_the_cell": {"Al": 9, "Hf": 21, "N": 11, "O": 51, "Y": 8}, "density_g_per_cm3": 7.171, "mean_coordination": 5.632, "mean_bond_length_angstrom": 2.101, "formation_energy_ev_per_atom": -3.224, "failures": ["It gave no elastic constants. They came out unstable, which this method's noise can cause."], "structure_from_the_learned_potential": {"cubic_cell_side_angstrom": 11.004, "positions_angstrom": {"Al": [[10.994, 10.193, 2.294], [5.124, 7.167, 8.836], [3.347, 6.976, 0.624], [5.184, 1.436, 0.7], [7.977, 4.526, 0.062], [6.399, 1.193, 7.17], [0.892, 0.204, 10.552], [7.025, 5.389, 3.324], [5.277, 4.912, 0.405]], "Hf": [[5.33, 6.399, 5.641], [1.846, 7.815, 3.676], [6.313, 9.606, 10.184], [9.568, 9.235, 10.331], [2.539, 5.656, 6.732], [3.781, 10.656, 8.924], [4.137, 9.871, 5.954], [10.641, 3.469, 10.654], [8.183, 2.231, 2.476], [0.831, 2.425, 2.296], [6.256, 10.614, 2.882], [3.854, 9.739, 0.846], [5.648, 3.634, 8.953], [3.034, 0.532, 3.661], [7.197, 8.87, 6.985], [8.245, 1.669, 9.902], [9.308, 8.256, 3.649], [7.781, 4.358, 6.776], [7.294, 7.653, 1.443], [10.372, 7.757, 6.596], [1.061, 10.998, 7.257]], "N": [[6.843, 5.547, 1.102], [8.674, 2.862, 0.49], [5.893, 9.198, 1.2], [7.619, 4.297, 9.073], [4.977, 0.15, 10.416], [4.25, 0.453, 2.014], [1.002, 1.942, 0.244], [5.591, 9.286, 8.26], [2.358, 10.131, 10.437], [4.95, 3.096, 10.891], [4.183, 8.049, 10.259]], "O": [[1.654, 3.923, 6.293], [10.656, 7.661, 9.925], [0.069, 10.484, 9.082], [2.843, 9.503, 4.382], [6.793, 1.088, 1.411], [10.999, 7.439, 4.727], [4.729, 0.593, 7.119], [3.718, 3.846, 8.2], [1.1, 6.916, 7.415], [0.372, 8.471, 2.416], [5.565, 8.451, 5.602], [4.064, 6.709, 7.479], [3.111, 8.181, 1.953], [10.93, 9.646, 6.398], [2.689, 9.56, 7.47], [8.385, 6.532, 3.02], [7.082, 5.433, 5.264], [9.479, 5.578, 7.155], [8.606, 8.209, 5.542], [3.891, 5.441, 1.283], [6.588, 1.674, 8.865], [9.216, 8.294, 1.245], [1.647, 6.059, 2.784], [9.897, 2.244, 9.076], [7.651, 7.979, 10.368], [7.226, 3.676, 3.21], [0.011, 1.42, 6.47], [9.556, 5.344, 10.798], [7.551, 10.962, 6.625], [6.648, 6.805, 7.594], [0.879, 4.054, 9.207], [10.589, 10.515, 0.611], [1.826, 6.615, 10.871], [2.57, 0.694, 5.698], [10.091, 2.067, 3.219], [4.984, 0.008, 4.493], [2.959, 6.699, 5.037], [8.097, 10.666, 10.063], [5.244, 5.553, 9.719], [0.297, 4.183, 1.47], [9.884, 10.227, 3.635], [4.163, 4.618, 5.581], [6.074, 2.987, 6.858], [7.623, 0.818, 3.814], [7.42, 8.967, 3.198], [8.86, 2.902, 6.179], [2.567, 2.654, 3.384], [8.923, 8.492, 8.097], [5.367, 6.103, 3.601], [2.433, 1.251, 8.488], [1.286, 0.321, 2.662]], "Y": [[0.074, 6.499, 1.098], [3.555, 2.589, 6.428], [9.319, 0.685, 5.249], [3.388, 4.949, 3.404], [2.649, 2.952, 9.903], [1.796, 8.104, 9.291], [10.794, 3.426, 7.281], [8.65, 6.44, 9.038]]}}, "structure_relaxed_by_dft": {"cubic_cell_side_angstrom": 10.952, "positions_angstrom": {"Al": [[10.936, 10.153, 2.272], [5.11, 7.191, 8.78], [3.32, 6.932, 0.629], [5.179, 1.428, 0.697], [7.955, 4.486, 0.099], [6.341, 1.181, 7.133], [0.867, 0.221, 10.494], [6.998, 5.352, 3.262], [5.262, 4.905, 0.382]], "Hf": [[5.317, 6.391, 5.592], [1.831, 7.767, 3.683], [6.274, 9.584, 10.158], [9.515, 9.223, 10.266], [2.566, 5.596, 6.721], [3.734, 10.578, 8.891], [4.099, 9.814, 5.926], [10.609, 3.46, 10.608], [8.143, 2.195, 2.48], [0.823, 2.424, 2.316], [6.211, 10.563, 2.893], [3.79, 9.7, 0.867], [5.626, 3.634, 8.88], [3.012, 0.55, 3.652], [7.183, 8.828, 6.932], [8.197, 1.717, 9.824], [9.273, 8.212, 3.614], [7.753, 4.352, 6.709], [7.24, 7.625, 1.456], [10.317, 7.678, 6.568], [1.049, 10.944, 7.213]], "N": [[6.817, 5.514, 1.115], [8.667, 2.831, 0.509], [5.849, 9.165, 1.218], [7.632, 4.207, 9.063], [4.926, 0.163, 10.367], [4.238, 0.461, 2.015], [1.02, 1.953, 0.252], [5.555, 9.187, 8.234], [2.307, 10.063, 10.392], [4.969, 3.095, 10.821], [4.164, 8.029, 10.235]], "O": [[1.656, 3.886, 6.221], [10.585, 7.62, 9.89], [0.045, 10.436, 9.034], [2.825, 9.459, 4.35], [6.783, 1.049, 1.4], [10.945, 7.38, 4.7], [4.681, 0.58, 7.104], [3.679, 3.868, 8.131], [1.099, 6.852, 7.37], [0.373, 8.437, 2.403], [5.558, 8.438, 5.55], [4.061, 6.701, 7.434], [3.076, 8.12, 1.96], [10.861, 9.592, 6.363], [2.656, 9.488, 7.427], [8.386, 6.477, 2.984], [7.065, 5.401, 5.19], [9.44, 5.563, 7.115], [8.561, 8.149, 5.513], [3.862, 5.385, 1.255], [6.509, 1.657, 8.817], [9.15, 8.316, 1.255], [1.644, 6.011, 2.788], [9.892, 2.216, 9.03], [7.599, 7.95, 10.328], [7.135, 3.628, 3.177], [0.018, 1.428, 6.424], [9.515, 5.323, 10.774], [7.498, 10.898, 6.608], [6.633, 6.731, 7.511], [0.896, 4.058, 9.149], [10.514, 10.507, 0.607], [1.809, 6.555, 10.819], [2.536, 0.661, 5.689], [10.046, 2.05, 3.232], [4.938, 0.059, 4.5], [2.985, 6.675, 5.022], [8.049, 10.648, 9.984], [5.251, 5.555, 9.653], [0.309, 4.168, 1.483], [9.838, 10.184, 3.617], [4.175, 4.598, 5.544], [6.043, 2.976, 6.81], [7.578, 0.798, 3.825], [7.375, 8.914, 3.2], [8.819, 2.886, 6.121], [2.564, 2.643, 3.402], [8.887, 8.444, 8.06], [5.364, 6.111, 3.549], [2.412, 1.243, 8.467], [1.288, 0.323, 2.625]], "Y": [[0.066, 6.467, 1.114], [3.531, 2.568, 6.365], [9.283, 0.657, 5.237], [3.391, 4.912, 3.385], [2.653, 2.952, 9.872], [1.762, 8.04, 9.244], [10.751, 3.423, 7.234], [8.594, 6.404, 9.025]]}}, "run_times": ["melt and quench on the learned potential PET-MAD-S 1.6 (with VASP's single points, to correct its pressure), 6 runs (98 to 103 atoms): 7,639 to 8,780 s each on 4 vCPUs (AMD EPYC).", "r²SCAN+rVV10 relaxation in VASP, 6 runs (98 to 103 atoms): 434 to 631 s each on 16 vCPUs (AMD EPYC).", "r²SCAN response to a field in VASP, 4 runs (98 to 103 atoms): 1,036 to 1,885 s each on 16 vCPUs (AMD EPYC, Intel Xeon).", "r²SCAN+rVV10 force constants in VASP, 4 runs (98 to 103 atoms): 532 to 926 s each on 16 vCPUs (AMD EPYC, Intel Xeon).", "r²SCAN+rVV10 elastic constants in VASP, 5 runs (98 to 103 atoms): 861 to 1,906 s each on 16 vCPUs (AMD EPYC).", "HSE06 levels in VASP, 4 runs (98 to 103 atoms): 138 to 345 s each on 16 vCPUs (AMD EPYC).", "r²SCAN optical spectrum in VASP, 4 runs (98 to 103 atoms): 654 to 877 s each on 16 vCPUs (AMD EPYC).", "r²SCAN+rVV10 elastic constants in VASP, with no result: 1,307 s on 16 vCPUs (AMD EPYC)."]}